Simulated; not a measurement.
{"formula": "LiSrYS3", "space_group": "C2/m", "property": "orbital make-up of the electronic states", "method": {"name": "r²SCAN, with Löwdin's projections of the states", "program": "our DFT code", "known_error": "In our tests on 61 crystals, our DFT code and VASP agreed within 0.05 eV on a centre and 1 point on a share nine times in ten, but another choice of orbitals often changes a share by 10 to 60% of itself, and typically moves a centre by 0.1 eV, or by 0.3 for an early metal's d and 0.7 for a metal's p."}, "notes": ["Our DFT code projects the states on free atoms' orbitals, made orthogonal by Löwdin's method, and our own script averages over energy, so counts and shares are approximate.", "A shell's centre is the mean energy of the middle 80% of its filled states, over all its element's atoms, and its marks are the means around their 10% and 90% points. Its count includes its share of the bonds, so a formally empty shell has one too.", "Energies are from the valence-band top, and states are counted down to −17 eV. A shell may have gaps between its marks, so its centre is a mean and needn't be a level. Weight in a distant band can pull a mark far out, and the centre too.", "The shares of the highest filled and the lowest empty state are means over any states that are degenerate with them. Those within 0.3 eV can differ, since a flatter band nearby can outweigh that state.", "The rest of the states lies in shells that aren't named, such as most elements' outer s, or in no orbital, as between the atoms. Most metals' empty p shells aren't projected on, so their neighbours' counts and shares take in part of that weight.", "The empty d shell of Sr is projected on for the shares, and not for the counts.", "The d shells of Sr and Y are wide enough to take in part of the neighbours' states, so their weight in the filled states can be too high.", "The remaining notes are on the crystal's structure and ground state.", "The gap in r²SCAN is typically 20 to 30% too narrow, by our tests."], "structure": {"cell": {"a": 16.955, "b": 3.966, "c": 8.319, "beta": 104.23}, "sites": [["Li", "4i", 0.0014, 0, 0.7009], ["Sr", "4i", 0.3661, 0, 0.9349], ["Y", "4i", 0.3346, 0, 0.4122], ["S", "2a", 0, 0, 0], ["S", "2d", 0, 0.5, 0.5], ["S", "4i", 0.1676, 0, 0.3593], ["S", "4i", 0.1747, 0, 0.8141]], "relaxed_in": "r²SCAN", "starting_structure": "a calculated one, made by putting other elements into a structure from the Materials Project or the Crystallography Open Database and relaxing it with the learned potential PET-OMat"}, "values": {"filled_shells": {"Y 4d": {"electrons_per_atom": 1.8, "centre_eV": null, "lower_mark_eV": null, "upper_mark_eV": -1.2}, "S 3p": {"electrons_per_atom": 5.1, "centre_eV": -1.67, "lower_mark_eV": -2.9, "upper_mark_eV": -0.4}}, "shares_within_0.3_eV_of_the_valence_band_top_percent": {"S 3p": 89, "Sr 4d": 6, "Y 4d": 2, "the rest": 3}, "shares_within_0.3_eV_of_the_conduction_band_bottom_percent": {"Y 4d": 57, "Sr 4d": 30, "S 3p": 6, "the rest": 7}, "shares_of_the_highest_filled_state_percent": {"S 3p": 92, "Sr 4d": 5, "Y 4d": 1, "the rest": 2}, "shares_of_the_lowest_empty_state_percent": {"Y 4d": 57, "Sr 4d": 34, "S 3p": 3, "the rest": 6}}, "ground_state": {"method": "r²SCAN", "program": "our DFT code", "energy_above_hull_meV_per_atom": 1, "magnetic_order": "none"}, "notes_on_the_results": {"notes": ["Part of Y 4d lies far down, among the s bands, which pull its lower mark down to −11.5 eV, and can pull its centre too, which comes out at −3.27 eV, so neither is given as a value."]}, "run_times": {"this_property": ["Our DFT code, r²SCAN single point with density of states, 2 runs (12 atoms, 147 k-points, 1,575-point k-mesh for the density of states): 42 to 43 s each on 16 vCPUs (Intel Xeon).", "Of these, the runs added for the analysis of the shells (methods run: r²SCAN) used 11 vCPU-minutes.", "Of these, the runs added for the analysis of the band edges (methods run: r²SCAN) used 11 vCPU-minutes.", "A calculation may also rest on runs that weren't added for it."]}}